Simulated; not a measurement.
{"formula": "RbKGeBr4", "space_group": "I4mm", "property": "electric field gradients and quadrupole couplings", "method": {"name": "r²SCAN+rVV10", "program": "dft", "known_error": "In our tests on 74 crystals, 83 quadrupole couplings of various elements lay typically 10% from the measured ones, and within 25% four times in five, though small ones can be far off."}, "notes": ["The gradients are for atoms at rest. Vzz is the tensor's principal value of largest size. A coupling is the size of eQVzz/h, for the isotope's tabulated quadrupole moment Q (Stone, IAEA, INDC(NDS)-0833, 2021). A site's number counts its element's sites in the structure's order.", "The remaining notes are on the crystal's structure and ground state.", "The gap of a halide in r²SCAN+rVV10 is typically 25 to 35% too narrow, by our tests."], "structure": {"cell": {"a": 5.393, "c": 16.802}, "sites": [["Rb", "2a", 0, 0, 0], ["K", "2a", 0, 0, 0.2775], ["Ge", "2a", 0, 0, 0.6407], ["Br", "2a", 0, 0, 0.4701], ["Br", "2a", 0, 0, 0.8025], ["Br", "4b", 0, 0.5, 0.1418]], "relaxed_in": "r²SCAN+rVV10", "starting_structure": "a calculated one from the Alexandria database"}, "values": {"sites": {"Rb": {"Vzz_1e21_V_per_m2": -1.18, "asymmetry": 0.0, "isotope": "87Rb", "quadrupole_coupling_size_MHz": 3.8, "highest_NQR_line_MHz": 1.9}, "K": {"Vzz_1e21_V_per_m2": -0.87, "asymmetry": 0.0, "isotope": "39K", "quadrupole_coupling_size_MHz": 1.27, "highest_NQR_line_MHz": 0.635}, "Ge": {"Vzz_1e21_V_per_m2": 0.83, "asymmetry": 0.0, "isotope": "73Ge", "quadrupole_coupling_size_MHz": 3.93, "highest_NQR_line_MHz": 0.655}, "Br1": {"Vzz_1e21_V_per_m2": 12.5, "asymmetry": 0.0, "Vzz_axis": "along c (towards a neighbouring Ge)", "isotope": "79Br", "quadrupole_coupling_size_MHz": 93.0, "highest_NQR_line_MHz": 46.5}, "Br2": {"Vzz_1e21_V_per_m2": 16.7, "asymmetry": 0.0, "Vzz_axis": "along c (towards a neighbouring Ge)", "isotope": "79Br", "quadrupole_coupling_size_MHz": 124, "highest_NQR_line_MHz": 62.1}, "Br3": {"Vzz_1e21_V_per_m2": 28.1, "asymmetry": 0.14, "Vzz_axis": "at right angles to c (towards a neighbouring Ge)", "isotope": "79Br", "quadrupole_coupling_size_MHz": 210, "highest_NQR_line_MHz": 105}}}, "ground_state": {"method": "r²SCAN+rVV10", "program": "dft", "energy_above_hull_meV_per_atom": 46, "magnetic_order": "none"}, "notes_on_the_results": {"notes": ["By Löwdin's projections, Br1's p orbital along the axis of Vzz holds 1.77 electrons, and the two across it 1.94 each on average; Br2's p orbital along the axis of Vzz holds 1.71 electrons, and the two across it 1.94 each on average; Br3's p orbital along the axis of Vzz holds 1.58 electrons, and the two across it 1.93 each on average. These counts move charge from anions to cations, so they compare only between sites with like neighbours, and to about 0.03 electron. In our tests such counts followed large changes of a gradient, but not always those of about 10%."]}, "run_times": {"this_property": ["r²SCAN+rVV10 single point with electric field gradients (7 atoms, 147 k-points): 23 s on 4 vCPUs (Intel Xeon).", "r²SCAN+rVV10 single point (7 atoms, 147 k-points): 36 s on 4 vCPUs (Intel Xeon).", "Together these used 3.9 vCPU-minutes."]}}